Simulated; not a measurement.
{"formula": "Sr(OH)F", "space_group": "Pmn2_1", "property": "electric field gradients and quadrupole couplings", "method": {"name": "r²SCAN", "program": "dft", "known_error": "In our tests on 74 crystals, 83 quadrupole couplings of various elements lay typically 10% from the measured ones, and within 25% four times in five, though small ones can be far off."}, "notes": ["The gradients are for atoms at rest. Vzz is the tensor's principal value of largest size. A coupling is the size of eQVzz/h, for the isotope's tabulated quadrupole moment Q (Stone, IAEA, INDC(NDS)-0833, 2021).", "Our tests had no ²H. Where water or a CH₃, NH₃ or NH₄ group turns, a measured coupling is an average, and can be far smaller.", "The remaining notes are on the crystal's structure and ground state.", "The gap in r²SCAN is typically 20 to 30% too narrow, by our tests."], "caution": "Some of these results are doubtful; see the notes after them.", "values": {"sites": {"Sr": {"Vzz_1e21_V_per_m2": 4.4, "asymmetry": 0.81, "isotope": "87Sr", "quadrupole_coupling_size_MHz": 32.4, "highest_NQR_line_MHz": 5.11}, "O": {"Vzz_1e21_V_per_m2": 12.3, "asymmetry": 0.03, "Vzz_axis": "towards a neighbouring H", "isotope": "17O", "quadrupole_coupling_size_MHz": 7.62, "highest_NQR_line_MHz": 2.28}, "H": {"Vzz_1e21_V_per_m2": 4.09, "asymmetry": 0.02, "isotope": "2H", "quadrupole_coupling_size_MHz": 0.283, "highest_NQR_line_MHz": 0.214}, "F": {"Vzz_1e21_V_per_m2": 0.25, "asymmetry": 0.37}}}, "structure": {"cell": {"a": 3.832, "b": 5.914, "c": 5.142}, "sites": [["Sr", "2a", 0, 0.247, 0], ["O", "2a", 0, 0.8696, 0.2166], ["H", "2a", 0, 0.7764, 0.0614], ["F", "2a", 0, 0.6046, 0.7523]], "relaxed_in": "r²SCAN", "starting_structure": "a calculated one, made by putting other elements into a structure from the Materials Project or the Crystallography Open Database and relaxing it with the learned potential PET-OMat"}, "ground_state": {"method": "r²SCAN", "program": "dft", "energy_above_hull_meV_per_atom": 41, "magnetic_order": "none"}, "notes_on_the_results": {"notes": ["Among the atoms of O, Vzz lies along 2 different directions.", "By Löwdin's projections, O's p orbital along the axis of Vzz holds 1.48 electrons, and the two across it 1.80 each on average. These counts move charge from anions to cations, so they compare only between sites with like neighbours, and to about 0.03 electron. In our tests such counts followed large changes of a gradient, but not always those of about 10%.", "Where the asymmetry is near 1, Vzz's sign and axis say little."]}, "run_times": {"this_property": ["r²SCAN single point with electric field gradients (8 atoms, 320 k-points): 17 s on 4 vCPUs (Intel Xeon).", "r²SCAN single point (8 atoms, 320 k-points): 21 s on 4 vCPUs (Intel Xeon).", "Together these used 2.5 vCPU-minutes."]}}